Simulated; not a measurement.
{"formula": "V8Ga4CN3", "space_group": "P-3m1", "property": "relaxed structure and formation energy", "method": {"name": "r²SCAN", "program": "dft", "known_error": "On magnetic metals in our tests, it missed measured formation enthalpies by 0.08 eV per atom and volumes by 2% on average. Its competing phases and elements may have used any of our builds. Put on one zero, their energies agreed within 0.13 meV per atom in nine of ten, but about one magnetic run in fifty ended in another state."}, "notes": ["A learned potential took the relaxation's first steps, and DFT finished it. No distortion of lower symmetry was looked for, except any that an order of spins or orbitals brings, so the crystal may be unstable against one.", "The hull is built from a list of measured and predicted phases of these elements, in the same method. Most of those were relaxed by a learned potential and then loosely by DFT, which in a few left the potential's cell as it was.", "In our tests the cohesive energies of 22 transition metals missed by 0.4 eV per atom on average, and a compound carries its elements' errors in proportion.", "The states at the Fermi level are averaged over about 0.1 eV.", "A label such as V1 counts that element's sites, in the structure's order.", "The formation energy is relative to bcc V, α-Ga, graphite and N₂ molecules.", "Our list of phases has no other structure of this formula, so none was compared."], "caution": "Some of these results are doubtful; see the notes after them.", "structure": {"cell": {"a": 2.891, "c": 25.72}, "sites": [["V", "2d", "1/3", "2/3", 0.0432], ["V", "2d", "1/3", "2/3", 0.2064], ["V", "2d", "1/3", "2/3", 0.5437], ["V", "2d", "1/3", "2/3", 0.708], ["Ga", "2d", "1/3", "2/3", 0.3741], ["Ga", "2d", "1/3", "2/3", 0.8751], ["C", "1a", 0, 0, 0], ["N", "1b", 0, 0, 0.5], ["N", "2c", 0, 0, 0.249]], "relaxed_in": "r²SCAN", "before_relaxation": {"source": "a calculated one, made by putting other elements into a structure from the Materials Project or the Crystallography Open Database and relaxing it with the learned potential PET-OMat", "space_group": "P-3m1", "cell": {"a": 2.945, "c": 25.362}, "sites": [["V", "2d", "1/3", "2/3", 0.0434], ["V", "2d", "1/3", "2/3", 0.2091], ["V", "2d", "1/3", "2/3", 0.5418], ["V", "2d", "1/3", "2/3", 0.7073], ["Ga", "2d", "1/3", "2/3", 0.3754], ["Ga", "2d", "1/3", "2/3", 0.8738], ["C", "1a", 0, 0, 0], ["N", "1b", 0, 0, 0.5], ["N", "2c", 0, 0, 0.2509]]}}, "values": {"formation_energy_eV_per_atom": -0.791, "energy_above_hull_meV_per_atom": 8, "cohesive_energy_eV_per_atom": 5.21, "band_gap_eV": 0.0, "states_at_fermi_level_per_eV_per_atom": 0.68, "unenhanced_sommerfeld_coefficient_mJ_per_K2_per_mol_of_atoms": 1.6, "density_g_per_cm3": 6.61, "volume_Å3_per_atom": 11.63, "magnetic_order": "antiferromagnetic", "kind_of_order_is_decided_in_this_method": true, "net_moment_μB_per_formula_unit": 0.0, "dimensions_of_bonding": 3, "is_polar": false, "nearest_neighbours_Å": {"V–C": 2.0, "V–N": 2.0, "V–Ga": 2.68}, "neighbours": {"V1": "3 C at 2.00 Å, 3 Ga at 2.68 Å and 9 V (3 at 2.78 and 6 at 2.89 Å)", "V2, V3 and V4": "3 N at 2.00 to 2.01 Å, 3 Ga at 2.68 to 2.69 Å and 9 V at 2.76 to 2.89 Å", "Ga1 and Ga2": "6 V at 2.68 to 2.69 Å and 6 Ga at 2.89 Å [anticuboctahedron]", "C": "6 V at 2.00 Å [CV₆ octahedron]", "N1 and N2": "6 V at 2.00 to 2.01 Å [NV₆ octahedron]"}, "lowest_mixture_of_other_formulas": [{"formula": "V2N", "space_group": "P-31m", "share_of_atoms": 0.338, "formation_energy_eV_per_atom": -1.094, "structure_is_from": "the Materials Project"}, {"formula": "V2Ga5", "space_group": "P4/mbm", "share_of_atoms": 0.263, "formation_energy_eV_per_atom": -0.305, "structure_is_from": "the Materials Project"}, {"formula": "V2GaC", "space_group": "P6_3/mmc", "share_of_atoms": 0.25, "formation_energy_eV_per_atom": -0.586, "structure_is_from": "the Materials Project"}, {"formula": "VN", "space_group": "P-6m2", "share_of_atoms": 0.15, "formation_energy_eV_per_atom": -1.355, "structure_is_from": "the Materials Project"}], "energy_above_that_mixture_meV_per_atom": 8}, "notes_on_the_results": {"notes": ["Through its 3 C, V1 shares edges with 3 V, and corners with 9 V (V–C–V 92 to 180°). Through their 3 N, V2 to V4 each share edges with 3 V, and corners with 9 V (V–N–V 92 to 180°). That count leaves out Ga.", "DFT often gives a metal weak moments that the real one lacks, so this one's may not be real.", "In its magnetic order, a distortion shifts atoms by up to 0.01 Å, which is averaged out in the structure that is given."]}, "run_times": {"relaxation_and_ground_state": ["The learned potential PET-OMat, first guess at the structure, which DFT may not use (16 atoms): 9 s on 4 vCPUs (Intel Xeon).", "r²SCAN single point, 14 runs (16 atoms): from 9 s (225 k-points, light settings) to 2.1 min (225 k-points, spin-polarised, light settings) on 4 vCPUs, summing to 8.4 min.", "r²SCAN single point, 2 runs (32 atoms, spin-polarised): 36 s (144 k-points, light settings) and 73 s (300 k-points) on 16 vCPUs (AMD EPYC).", "r²SCAN single point (32 atoms, 144 k-points, spin-polarised, light settings): 5 s on one H100 GPU.", "r²SCAN relaxation, 3 runs: from 10 s (16 atoms, 338 k-points, 7 steps) to 2.2 min (32 atoms, 108 k-points, spin-polarised, 12 steps) on 16 vCPUs (AMD EPYC), summing to 2.5 min.", "r²SCAN relaxation, 2 runs (5 steps): 4 s (16 atoms, 578 k-points) and 8 s (32 atoms, 300 k-points, spin-polarised) on one H100 GPU.", "r²SCAN relaxation (16 atoms, 600 k-points, 5 steps): 48 s on 4 vCPUs (Intel Xeon 6975P-C).", "r²SCAN single point with band energies (32 atoms, 300 k-points, bands at 179 k-points, spin-polarised): 1.9 min on 16 vCPUs (AMD EPYC).", "Together these used 2.3 vCPU-hours and 17 s of an H100."]}}